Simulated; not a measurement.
{"material": "amorphous Sb₃₁Ge₂₂Se₄₇", "nominal_atomic_percent": {"Ge": 22.0, "Sb": 31.0, "Se": 47.0}, "how_its_cells_were_made": "A learned potential (a NEP) cooled 6 melts of about 100 atoms (starting temperature 1200 K) at 0.7 K/ps, under 0.3 GPa, and another, PET-MAD, annealed them. VASP, in r²SCAN+rVV10 without spin, then relaxed each glass's atoms and volume at 0 K. The melts were cooled under a load, which was chosen to bring six trial glasses near their measured densities. So fast a quench leaves more disorder than a real glass has, and the composition may really crystallise or unmix.", "cell": "Number 1 of 6. One cell's values scatter about the glass's.", "atoms_in_the_cell": {"Ge": 22, "Sb": 30, "Se": 46}, "structure": {"method": "A learned potential's quench, last relaxed in r²SCAN+rVV10 by our DFT code.", "cubic_cell_side_angstrom": 14.098, "positions_angstrom": {"Ge": [[7.83, 7.34, 7.21], [3.85, 11.16, 5.85], [5.5, 3.83, 3.81], [11.32, 5.23, 13.68], [12.33, 8.05, 12.24], [11.48, 4.09, 3.93], [3.64, 0.51, 10.63], [13.54, 10.54, 10.0], [2.31, 12.58, 11.07], [8.17, 5.75, 2.23], [11.67, 5.14, 9.57], [4.55, 14.09, 4.11], [12.75, 13.98, 8.98], [9.41, 0.79, 8.25], [12.01, 7.04, 6.18], [7.41, 5.52, 12.85], [8.4, 4.63, 9.32], [3.13, 6.02, 4.06], [5.69, 8.52, 0.08], [11.05, 2.1, 1.37], [12.34, 12.32, 7.16], [0.26, 10.74, 13.62]], "Sb": [[8.51, 1.78, 2.58], [10.04, 10.92, 7.36], [7.94, 3.57, 4.91], [0.94, 13.5, 1.97], [2.67, 2.92, 1.49], [9.81, 6.14, 11.42], [7.27, 9.73, 9.91], [6.91, 13.53, 11.51], [13.89, 2.13, 7.93], [13.13, 13.89, 5.19], [13.6, 7.66, 1.66], [6.52, 11.93, 1.4], [13.04, 7.31, 8.66], [5.66, 2.38, 8.2], [3.43, 6.75, 13.7], [1.33, 5.9, 7.72], [4.55, 8.87, 7.1], [0.1, 10.44, 7.41], [2.18, 7.9, 5.72], [2.74, 10.39, 3.52], [1.1, 1.74, 3.76], [9.75, 8.45, 9.17], [5.76, 11.11, 12.77], [5.3, 1.67, 2.17], [2.22, 12.49, 7.55], [3.81, 8.03, 11.09], [9.86, 8.71, 3.83], [1.95, 3.83, 12.05], [11.05, 12.63, 3.48], [10.07, 12.32, 13.45]], "Se": [[6.8, 1.47, 6.06], [7.55, 3.91, 0.73], [8.39, 0.18, 13.52], [13.68, 6.08, 13.58], [3.47, 12.68, 2.33], [0.54, 9.11, 11.61], [8.28, 12.47, 8.27], [6.69, 5.26, 7.71], [2.65, 11.86, 13.24], [10.29, 4.3, 7.83], [1.43, 5.58, 2.5], [4.97, 13.96, 8.74], [1.52, 9.1, 0.86], [3.05, 5.93, 9.67], [6.33, 8.02, 5.44], [7.72, 2.29, 9.87], [8.99, 11.03, 1.35], [13.05, 3.1, 2.26], [2.81, 0.66, 5.52], [5.8, 12.4, 5.25], [0.31, 11.56, 3.65], [6.34, 7.41, 10.95], [5.08, 5.88, 2.62], [9.26, 0.06, 4.47], [8.28, 10.32, 12.26], [9.65, 6.64, 5.52], [13.27, 5.4, 5.06], [12.23, 9.08, 4.89], [8.81, 10.7, 5.07], [1.6, 1.64, 13.56], [7.96, 7.42, 0.33], [5.02, 0.93, 12.5], [4.34, 4.37, 12.98], [10.87, 0.45, 10.26], [10.75, 5.74, 1.93], [3.68, 4.1, 5.38], [13.19, 3.38, 10.15], [13.94, 12.83, 10.93], [5.65, 9.65, 2.36], [11.81, 13.85, 1.21], [3.09, 10.95, 9.55], [11.78, 1.77, 6.38], [11.25, 10.36, 10.65], [11.84, 9.23, 0.23], [2.54, 2.45, 9.88], [11.13, 2.88, 13.21]]}}, "density": {"method": "The volume that VASP's r²SCAN+rVV10 gave after the learned potential's quench.", "known_error": "It was about 4% under the measured density in 32 chalcogenide glasses and films.", "g_per_cm3": 5.26}, "thermal_conductivity": {"method": "Calculated by the harmonic theory of Allen and Feldman, in r²SCAN+rVV10 without spin, by our plane-wave PAW DFT code. That relaxed the cell's atoms again at its volume, to 0.003 eV/Å, and found its force constants by perturbation theory, at 300 eV and Γ. They were interpolated to 4×4×4 wavevectors. The long-ranged forces of the Born charges are left out in this cell, and the levels there are smeared by 0.05 eV. A mode's diffusivity sums its couplings to the others by the heat flux, and we gave that sum's delta function a Gaussian's standard deviation of 0.37 meV, which is four spacings of the lower half of the modes. The modes have Bose–Einstein statistics, and the structure is frozen at every temperature. Anharmonicity, the long free paths of sound waves, any electrons' heat and a film's interfaces are left out.", "known_error": "It usually reads low, and it failed its check on changes. For about 35 chalcogenide glasses and films at room temperature, it gave a median of about 0.75 of the measured value, and 0.6 to 1.15 for eight in ten. Most bulk selenides read about 0.7, as did Ge₂Sb₂Te₅, the best-measured film, while one laboratory's films and two Te-rich glasses mostly read high. It followed the changes among bulk Ge–Ga–Se glasses, but among like tellurides it did worse than assuming none. Other temperatures are unchecked, and many such glasses soften or crystallise below 600 K.", "at_300_k_w_per_m_k": 0.181, "along_x_y_and_z_at_300_k_w_per_m_k": [0.183, 0.196, 0.164], "by_temperature_w_per_m_k": {"100 K": 0.166, "150 K": 0.175, "200 K": 0.178, "250 K": 0.18, "300 K": 0.181, "400 K": 0.182, "500 K": 0.183, "600 K": 0.183}, "notes_on_the_results": {"cautions": ["Its response to a field was very uneven, or off by over 10% by the program's estimate, so it was run again without the field."]}}, "run_times": ["r²SCAN+rVV10 relaxation, perturbation theory with a field and Allen–Feldman sums in our DFT code (98 atoms): 942 s on 16 vCPUs (AMD EPYC).", "r²SCAN+rVV10 relaxation, perturbation theory and Allen–Feldman sums in our DFT code (98 atoms): 862 s on 16 vCPUs (AMD EPYC)."]}